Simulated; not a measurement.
{"formula": "La2NiOsO6", "space_group": "R-3", "property": "relaxed structure and formation energy", "method": {"name": "r²SCAN+U (U = 2.4 eV on Ni)", "program": "dft", "known_error": "On oxides and halides with a U in our tests, it missed measured formation enthalpies by 0.03 eV per atom and volumes by 1% on average. Its competing phases and elements may have used any of our builds. Put on one zero, their energies agreed within 0.13 meV per atom in nine of ten, but about one magnetic run in fifty ended in another state."}, "notes": ["A learned potential took the relaxation's first steps, and DFT finished it. No distortion of lower symmetry was looked for, except any that an order of spins or orbitals brings, so the crystal may be unstable against one.", "The values with spin–orbit coupling rest on a further run, with no atom moved and the spins started along c. All the others leave it out.", "The hull is built from a list of measured and predicted phases of these elements, in the same method. Most of those were relaxed by a learned potential and then loosely by DFT, which in a few left the potential's cell as it was.", "The energies of the metals with a U, and of O₂, F₂ and Cl₂, each have a shift that is fitted to measured formation enthalpies.", "Through its 9 O, La shares faces with 1 Ni and 1 Os, edges with 6 La, 3 Ni and 3 Os, and corners with 6 La. Through its 6 O, Ni shares faces with 2 La, edges with 6 La, and corners with 6 Os. Through its 6 O, Os shares faces with 2 La, edges with 6 La, and corners with 6 Ni.", "Our list of phases has no other structure of this formula, so none was compared.", "With spin–orbit coupling a gap in r²SCAN+U is usually too narrow, so it needn't be nearer the real one than the gap without.", "The magnetic orders were compared without spin–orbit coupling, which is strong on Os, and can change which is lowest.", "r²SCAN+U can choose the wrong magnetic order, or give one to a crystal that really has none."], "caution": "Some of these results are doubtful; see the notes after them.", "values": {"formation_energy_eV_per_atom": -2.531, "energy_above_hull_meV_per_atom": 60, "band_gap_eV": 0.56, "gap_is_direct": false, "least_direct_gap_eV": 0.77, "density_g_per_cm3": 8.4, "volume_Å3_per_atom": 12.32, "magnetic_order": "ferrimagnetic", "kind_of_order_is_decided_in_this_method": true, "net_moment_μB_per_formula_unit": 0.0, "formation_energy_with_spin_orbit_eV_per_atom": -2.531, "band_gap_with_spin_orbit_eV": 0.41, "dimensions_of_bonding": 3, "is_polar": false, "nearest_neighbours_Å": {"Os–O": 2.01, "Ni–O": 2.06, "La–O": 2.39}, "neighbours": {"La": "9 O (3 at 2.39, 3 at 2.76 and 3 at 2.77 Å) [3 more O at 3.34 Å]", "Ni": "6 O at 2.06 Å [NiO₆ octahedron, angles 87 to 93°]", "Os": "6 O at 2.01 Å [OsO₆ octahedron, angles 85 to 95°]", "O": "1 Os at 2.01 Å, 1 Ni at 2.06 Å (Os–O–Ni 153°) and 3 La (1 at 2.39, 1 at 2.76 and 1 at 2.77 Å)"}, "shortest_distances_of_other_pairs_Å": {"La–Os": 3.22, "La–Ni": 3.27, "La–La": 3.93, "Ni–Os": 3.95}, "lowest_mixture_of_other_formulas": [{"formula": "La2OsO5", "space_group": "I4/m", "share_of_atoms": 0.8, "formation_energy_eV_per_atom": -2.931, "structure_is_by_analogy": true}, {"formula": "NiO", "space_group": "Fm-3m", "share_of_atoms": 0.2, "formation_energy_eV_per_atom": -1.234, "structure_is_from": "the Materials Project"}], "energy_above_that_mixture_meV_per_atom": 60}, "structure": {"cell": {"a": 5.732, "c": 12.986}, "sites": [["La", "6c", 0, 0, 0.252], ["Ni", "3a", 0, 0, 0], ["Os", "3b", 0, 0, 0.5], ["O", "18f", 0.0014, 0.4182, 0.2474]], "relaxed_in": "r²SCAN+U (U = 2.4 eV on Ni)", "before_relaxation": {"source": "a calculated one from the Alexandria database", "space_group": "R-3", "cell": {"a": 5.766, "c": 13.108}, "sites": [["La", "6c", 0, 0, 0.2521], ["Ni", "3a", 0, 0, 0], ["Os", "3b", 0, 0, 0.5], ["O", "18f", 0.0012, 0.4159, 0.2477]]}}, "notes_on_the_results": {"notes": ["The formation energy is relative to double hcp La, Ni's fitted energy, hcp Os and O₂'s fitted energy.", "The relaxed crystal is itself among the listed phases, one from Alexandria.", "Occupations of the d shells' natural orbitals, out of 1 for each spin, with U = 2.4 eV on Ni: Ni, majority 0.99 × 5 and minority 0.99 × 3, 0.15 × 2.", "The band gap is indirect, from a point near k = (0.17, 0.14, 1.46) to the zone-boundary point k = (0.5, 0, 0.5). Both edges of the gap belong to the spin of the positive moments. The least direct gap within one spin lies at a point near k = (0.2, 0.03, 1.37). Here k is in the reciprocal axes of the conventional cell.", "The crystal has moments on Os, which has no U, and in our tests on such compounds the gap in r²SCAN+U was typically a third of HSE06's."]}, "run_times": {"relaxation_and_ground_state": ["The learned potential PET-OMat, first guess at the structure, which DFT may not use (10 atoms): 20 s on 4 vCPUs (AMD EPYC).", "r²SCAN+U single point, 6 runs (10 atoms): from 9 s (162 k-points, light settings) to 21 s (6×6×6 k-mesh, spin-polarised, light settings) on 4 vCPUs (Intel Xeon), summing to 90 s.", "r²SCAN+U single point, 8 runs (spin-polarised): from 10 s (10 atoms, 7×7×7 k-mesh) to 59 s (40 atoms, 54 k-points, light settings) on 16 vCPUs, summing to 2.5 min.", "r²SCAN+U search for the lowest filling of the orbitals (10 atoms, 3×3×3 k-mesh, spin-polarised, light settings): 35 s on 4 vCPUs (Intel Xeon).", "r²SCAN+U relaxation, 3 runs (spin-polarised): from 12 s (10 atoms, 162 k-points, 5 steps) to 96 s (20 atoms, 90 k-points, 5 steps) on 16 vCPUs (Intel Xeon), summing to 2.0 min.", "r²SCAN+U single point with band energies, 2 runs (10 atoms, 7×7×7 k-mesh, spin-polarised): 7 s (bands at 37 k-points) and 13 s (bands at 175 k-points) on 16 vCPUs (Intel Xeon).", "r²SCAN+U single point with band energies (10 atoms, 98 k-points, bands at 18 k-points, spin-polarised): 20 s on 4 vCPUs (Intel Xeon).", "r²SCAN+U+SOC single point with band energies, 2 runs (10 atoms, 98 k-points): 15 s (with a search for the band edges over many further k-points) and 37 s (bands at 18 k-points) on 16 vCPUs (Intel Xeon).", "Together these used 1.7 vCPU-hours."]}}